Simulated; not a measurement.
{"formula": "(H3O)(HF)3F", "space_group": "P-1", "property": "relaxed structure and formation energy", "method": {"name": "r²SCAN+rVV10", "program": "dft", "known_error": "On molecular and organic crystals with hydrogen in our tests, none with a Hubbard U, it put 14 formation energies 0.1 eV per atom below their measured enthalpies, and made volumes 5% too small, on average. Its competing phases and elements may have used any of our builds. Put on one zero, their energies agreed within 0.13 meV per atom in nine of ten, but about one magnetic run in fifty ended in another state."}, "notes": ["A learned potential took the relaxation's first steps, and DFT finished it. No distortion of lower symmetry was looked for, except any that an order of spins or orbitals brings, so the crystal may be unstable against one.", "The hull is built from a list of measured and predicted phases of these elements, in the same method. Most of those were relaxed by a learned potential and then loosely by DFT, which in a few left the potential's cell as it was.", "The formation energy leaves out zero-point energy, which matters with so much hydrogen.", "The cohesive energy is relative to free atoms, and not to free molecules.", "A label such as H1 counts that element's sites, in the structure's order.", "The formation energy is relative to O₂ molecules, H₂ molecules and F₂ molecules.", "Our list of phases has no other structure of this formula, so none was compared.", "In a crystal of molecules, the gap in r²SCAN+rVV10 was typically 35 to 45% narrower than by G₀W₀ in our tests."], "values": {"formation_energy_eV_per_atom": -1.541, "energy_above_hull_meV_per_atom": 0, "cohesive_energy_eV_per_atom": 3.4, "band_gap_eV": 8.2, "gap_is_direct": false, "least_direct_gap_eV": 8.39, "density_g_per_cm3": 1.84, "volume_Å3_per_atom": 8.05, "magnetic_order": "none", "dimensions_of_bonding": 0, "is_polar": false, "nearest_neighbours_Å": {"H–F": 0.97, "O–H": 0.99}, "neighbours": {"O": "3 H (1 at 0.99, 1 at 1.01 and 1 at 1.02 Å)", "H1 and H4": "1 O at 0.99 to 1.01 Å, facing 1 F at 1.52 to 1.61 Å (O–H···F 169 to 175°)", "H2": "1 O at 1.02 Å, facing 1 F at 1.44 Å (O–H···F 173°)", "H3 and H6": "1 F at 0.97 to 1.00 Å, facing 1 F at 1.37 to 1.45 Å (F–H···F 175 to 178°)", "H5": "2 F at 1.02 and 1.31 Å (177° apart)", "F1, F2 and F4": "1 H at 0.97 to 1.02 Å", "F3": "1 H at 1.31 Å"}, "lowest_mixture_of_other_formulas": [{"formula": "(H3O)(HF)F", "space_group": "P2_1/c", "share_of_atoms": 0.636, "formation_energy_eV_per_atom": -1.46, "structure_is_from": "the Materials Project"}, {"formula": "HF", "space_group": "Cmc2_1", "share_of_atoms": 0.364, "formation_energy_eV_per_atom": -1.678, "structure_is_from": "our own calculations"}], "energy_above_that_mixture_meV_per_atom": -2}, "structure": {"cell": {"a": 5.374, "b": 6.049, "c": 6.731, "alpha": 101.04, "beta": 114.83, "gamma": 106.97}, "sites": [["O", "2i", 0.1044, 0.1596, 0.3952], ["H", "2i", 0.0737, 0.2713, 0.503], ["H", "2i", 0.0994, 0.9739, 0.74], ["H", "2i", 0.1044, 0.6794, 0.2479], ["H", "2i", 0.2246, 0.2583, 0.3363], ["H", "2i", 0.3774, 0.8117, 0.104], ["H", "2i", 0.4138, 0.3113, 0.1152], ["F", "2i", 0.03, 0.5964, 0.3351], ["F", "2i", 0.1966, 0.8152, 0.1173], ["F", "2i", 0.3849, 0.1792, 0.9118], ["F", "2i", 0.4288, 0.4046, 0.2618]], "relaxed_in": "r²SCAN+rVV10", "before_relaxation": {"source": "a calculated one from the Materials Project", "space_group": "P-1", "cell": {"a": 5.386, "b": 6.114, "c": 6.794, "alpha": 101.98, "beta": 113.15, "gamma": 107.73}, "sites": [["O", "2i", 0.0994, 0.1615, 0.3938], ["H", "2i", 0.0665, 0.2708, 0.5027], ["H", "2i", 0.0992, 0.9734, 0.7391], ["H", "2i", 0.1075, 0.6804, 0.2493], ["H", "2i", 0.2255, 0.2606, 0.3384], ["H", "2i", 0.3798, 0.8078, 0.105], ["H", "2i", 0.4129, 0.3098, 0.1146], ["F", "2i", 0.0334, 0.5991, 0.3384], ["F", "2i", 0.1979, 0.8088, 0.12], ["F", "2i", 0.3854, 0.1805, 0.9129], ["F", "2i", 0.4278, 0.402, 0.2621]]}}, "notes_on_the_results": {"notes": ["The strongest bonds, judged by their lengths, form separate H₃O, HF₂ and HF groups, and the shortest contact between those is H–F at 1.37 Å. Between atoms other than H it is F–F at 2.36 Å.", "No moments survive from a start with parallel spins.", "The band gap is indirect, from a point near k = (0.21, −0.42, 0.28) to Γ. The least direct gap lies at Γ. Here k is in the reciprocal axes of the conventional cell."]}, "run_times": {"relaxation_and_ground_state": ["The learned potential PET-MAD, first guess at the structure, which DFT may not use (22 atoms): 14 s on 4 vCPUs (AMD EPYC).", "r²SCAN+rVV10 single point (22 atoms, 64 k-points, spin-polarised): 9 s on 16 vCPUs (AMD EPYC).", "r²SCAN+rVV10 relaxation, 2 runs (22 atoms): 8 s (240 k-points, 2 steps) and 11 s (64 k-points, 9 steps) on 16 vCPUs (AMD EPYC).", "r²SCAN+rVV10 single point with band energies, 2 runs (22 atoms, 64 k-points): 7 s (bands at 149 k-points) and 9 s (bands at 22 k-points) on 16 vCPUs (AMD EPYC).", "Together these used 13 vCPU-minutes."]}}